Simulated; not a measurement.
{"formula": "ScZrZn3", "space_group": "Cmcm", "property": "plasma frequency and Fermi velocity", "method": {"name": "r²SCAN", "program": "The DFT code and BoltzTraP2 26.3.1", "known_error": "In our tests on 28 metals, its plasma frequencies missed the measured ones by 13% in the median and were mostly too high, most of all in the magnets Fe and FeSn, at 1.7 and 2.6 times the measured."}, "notes": ["BoltzTraP2 interpolated the bands from 1860 irreducible k-points. The sums over the Fermi surface are at 300 K, without spin–orbit coupling. The plasma frequency is Drude's, unscreened. All electrons are taken to have one mean free path λ, which isn't calculated. Correlations that make electrons heavier are left out.", "These are the figures of the magnetic order that is given, and can change much with that order."], "caution": "The crystal's structure or ground state is in some doubt; see the notes after the results.", "structure": {"cell": {"a": 3.263, "b": 25.576, "c": 4.268}, "sites": [["Sc", "4c", 0, 0.2109, 0.25], ["Zr", "4c", 0, 0.9273, 0.25], ["Zn", "4c", 0, 0.3269, 0.25], ["Zn", "4c", 0, 0.5236, 0.25], ["Zn", "4c", 0, 0.6196, 0.25]], "relaxed_in": "r²SCAN", "starting_structure": "a calculated one from the Alexandria database"}, "values": {"plasma_frequency_eV": 3.28, "rms_fermi_velocity_1e5_m_per_s": 3.08, "resistivity_times_mean_free_path_1e-16_ohm_m2": 15.9, "lowest_plasma_frequency_eV": 1.83, "highest_plasma_frequency_eV": 4.43, "resistivity_times_mean_free_path_along_best_axis_1e-16_ohm_m2": 9.9, "resistivity_times_mean_free_path_along_worst_axis_1e-16_ohm_m2": 41.2}, "ground_state": {"method": "r²SCAN", "program": "dft", "energy_above_hull_meV_per_atom": 50, "magnetic_order": "antiferromagnetic", "kind_of_order_is_decided_in_this_method": false}, "notes_on_the_results": {"notes": ["The plasma frequency is 4.43 eV along a, 3.04 along c and 1.83 along b, with a root mean square of 3.28. On their own k-mesh, these sums have 0.77 states per eV and atom at the Fermi level.", "The resistivity times λ is 9.90 × 10⁻¹⁶ Ω m² along a, 15.8 along c and 41.2 along b, with a harmonic mean of 15.9.", "The remaining notes are on the crystal's structure and ground state.", "The magnetic order is undecided, since the lowest states are too close to rank with confidence. DFT often gives a metal weak moments that the real one lacks, so this one's may not be real."]}, "run_times": {"this_property": ["r²SCAN single point with band energies, 12 runs (20 atoms, 360 k-points, spin-polarised): from 49 s (bands at 64 k-points) to 6.1 min (bands at 320 k-points) on 16 vCPUs, summing to 34 min.", "BoltzTraP2, band interpolation and Boltzmann transport, 5 runs (20 atoms, 30 bands): from 9 s (64 irreducible k-points) to 40 s (1,860 irreducible k-points) on 4 vCPUs (AMD EPYC), summing to 82 s.", "Together these used 9.0 vCPU-hours."]}}